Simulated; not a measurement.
{"formula": "La5YN4", "space_group": "C2/m", "property": "magnetic ground state among collinear orders", "method": {"name": "r²SCAN", "program": "dft", "known_error": "On metals with no moment on V to Ni or in an f shell in our tests, it told rightly whether a magnet has a net moment or is an antiferromagnet in 4 of 7, gave moments to 7 of 18 that have no magnetic order, and made weak magnets' moments several times too large. Its competing phases and elements may have used any of our builds. Put on one zero, their energies agreed within 0.13 meV per atom in nine of ten, but about one magnetic run in fifty ended in another state."}, "notes": ["The moments are spins alone, and a site's is that within a sphere whose radius is about 0.4 of its atom's shortest bond.", "A label such as La1 counts that element's sites, in the structure's order.", "The polarisation is averaged over about 0.1 eV."], "caution": "Some of these results are doubtful; see the notes after them.", "values": {"magnetic_order": "ferromagnetic", "kind_of_order_is_decided_in_this_method": false, "net_moment_μB_per_formula_unit": 0.24, "magnetisation_T": 0.013, "site_moments_μB": {"La1": -0.11}, "spin_polarisation_at_fermi_level_percent": 13, "list_of_orders": [{"order": "parallel spins", "energy_meV_per_magnetic_atom": 0}, {"order": "no moments", "energy_meV_per_magnetic_atom": 21}]}, "structure": {"cell": {"a": 16.111, "b": 3.639, "c": 7.586, "beta": 102.3}, "sites": [["La", "2a", 0, 0, 0], ["La", "4i", 0.338, 0, 0.6533], ["La", "4i", 0.3457, 0, 0.2001], ["Y", "2c", 0, 0, 0.5], ["N", "4i", 0.1573, 0, 0.5747], ["N", "4i", 0.5001, 0, 0.2692]], "relaxed_in": "r²SCAN", "starting_structure": "a calculated one from the Alexandria database"}, "ground_state": {"method": "r²SCAN", "program": "dft", "energy_above_hull_meV_per_atom": 65}, "notes_on_the_results": {"notes": ["By their coarse meshes of k-points, the list's energies can be several meV off.", "The magnetic order is undecided, since no order with opposed spins was tried. The values are for parallel spins. DFT often gives a metal weak moments that the real one lacks, so this one's may not be real.", "This is the lowest state found from two collinear starts. The list's distances and energies, per magnetic atom, are from rougher runs with fewer k-points, on the structure relaxed from parallel spins. With the two compared states relaxed and with the full k-points, the best other state lies 7.0 meV per magnetic atom higher. The atoms that count as magnetic here are 1/5 of the La."]}}